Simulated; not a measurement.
{"formula": "BiAs3", "space_group": "R-3m", "property": "plasma frequency and Fermi velocity", "method": {"name": "r²SCAN+rVV10", "program": "The DFT code and BoltzTraP2 26.3.1", "known_error": "In our tests on 28 metals, its plasma frequencies missed the measured ones by 13% in the median and were mostly too high, most of all in the magnets Fe and FeSn, at 1.7 and 2.6 times the measured."}, "notes": ["BoltzTraP2 interpolated the bands from 2119 irreducible k-points. The sums over the Fermi surface are at 300 K, without spin–orbit coupling. The plasma frequency is Drude's, unscreened. All electrons are taken to have one mean free path λ, which isn't calculated. Correlations that make electrons heavier are left out."], "structure": {"cell": {"a": 7.939, "c": 11.532}, "sites": [["Bi", "6c", 0, 0, 0.2398], ["As", "18h", 0.1573, 0.8427, 0.5535]], "relaxed_in": "r²SCAN+rVV10", "starting_structure": "a calculated one, made by putting other elements into a structure from the Materials Project or the Crystallography Open Database and relaxing it with the learned potential PET-OMat"}, "values": {"plasma_frequency_eV": 2.05, "rms_fermi_velocity_1e5_m_per_s": 5.85, "resistivity_times_mean_free_path_1e-16_ohm_m2": 73.0, "lowest_plasma_frequency_eV": 2.03, "highest_plasma_frequency_eV": 2.09, "resistivity_times_mean_free_path_along_best_axis_1e-16_ohm_m2": 71.1, "resistivity_times_mean_free_path_along_worst_axis_1e-16_ohm_m2": 74.0}, "ground_state": {"method": "r²SCAN+rVV10", "program": "dft", "energy_above_hull_meV_per_atom": 28, "magnetic_order": "none"}, "notes_on_the_results": {"notes": ["The plasma frequency is 2.03 eV in the ab plane and 2.09 along c, with a root mean square of 2.05. On their own k-mesh, these sums have 0.12 states per eV and atom at the Fermi level.", "The resistivity times λ is 74.0 × 10⁻¹⁶ Ω m² in the ab plane and 71.1 along c, with a harmonic mean of 73.0."]}, "run_times": {"this_property": ["r²SCAN+rVV10 single point with band energies (8 atoms, 200 k-points, bands at 50 k-points): 25 s on 4 vCPUs (Intel Xeon).", "r²SCAN+rVV10 single point with band energies, 8 runs (8 atoms, 200 k-points): from 9 s (bands at 146 k-points) to 53 s (bands at 2,119 k-points) on 16 vCPUs (AMD EPYC), summing to 2.8 min.", "BoltzTraP2, band interpolation and Boltzmann transport, 5 runs (8 atoms, 6 bands): from 4 s (50 irreducible k-points) to 37 s (2,119 irreducible k-points) on 4 vCPUs (AMD EPYC), summing to 61 s.", "Together these used 51 vCPU-minutes."]}}